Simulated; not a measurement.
{"material": "amorphous C₈₅B₁₀Si₅ at 3.046 g/cm³", "nominal_atomic_percent": {"B": 10.0, "C": 85.0, "Si": 5.0}, "how_its_cells_were_made": "Learned potentials (NEPs) cooled 6 melts of about 100 atoms (starting temperature 4800 to 5500 K) at 11 to 190 K/ps, at the stated density. Of several coolings of each, the amorphous one of lowest energy was annealed by the learned potential PET-MAD. The amorphous ones were 6 from NEP89. VASP, in r²SCAN+rVV10 without spin, then relaxed each glass's atoms at 0 K. Springs hindered gas molecules from forming while it was hot. The density is an input. So fast a quench leaves far more dangling bonds than a real film has, and the composition may really crystallise or unmix.", "cell": "Number 6 of 6. One cell's values scatter about the glass's.", "atoms_in_the_cell": {"B": 10, "C": 85, "Si": 5}, "structure": {"method": "A learned potential's quench, last relaxed in r²SCAN+rVV10 by our DFT code.", "cubic_cell_side_angstrom": 8.845, "positions_angstrom": {"B": [[8.31, 0.93, 6.83], [1.09, 1.78, 0.66], [3.35, 7.48, 8.62], [3.97, 5.61, 6.09], [7.36, 7.06, 1.86], [6.97, 4.8, 2.98], [5.2, 0.81, 5.47], [6.54, 0.13, 3.2], [5.67, 4.54, 8.4], [2.92, 0.3, 5.66]], "C": [[2.36, 8.75, 8.32], [7.13, 6.91, 4.35], [1.25, 7.78, 6.43], [5.41, 7.13, 0.35], [7.72, 2.29, 7.42], [3.98, 6.47, 3.56], [3.07, 1.49, 4.39], [0.19, 4.51, 7.39], [3.2, 5.18, 1.63], [7.45, 7.91, 8.38], [2.49, 3.21, 6.3], [6.09, 4.12, 6.35], [7.57, 1.4, 1.02], [2.36, 5.66, 6.84], [0.89, 8.61, 1.52], [1.02, 8.17, 4.07], [6.77, 0.77, 4.69], [0.49, 2.14, 4.53], [2.75, 3.53, 8.59], [1.57, 4.41, 6.54], [1.34, 2.64, 8.28], [0.79, 4.55, 5.22], [2.49, 6.11, 8.31], [0.8, 6.32, 2.42], [1.19, 8.75, 5.4], [1.57, 6.54, 6.04], [2.78, 0.84, 7.18], [7.13, 6.41, 6.56], [0.9, 1.57, 3.19], [7.23, 3.19, 6.3], [1.08, 5.96, 4.87], [4.81, 7.51, 7.72], [4.76, 4.41, 6.91], [4.72, 0.05, 3.24], [7.28, 0.05, 5.84], [0.65, 2.52, 2.09], [0.73, 1.31, 5.84], [3.68, 3.36, 7.26], [0.51, 4.99, 2.14], [8.26, 4.41, 6.06], [7.24, 7.45, 5.68], [0.79, 7.19, 1.31], [1.24, 3.81, 2.73], [7.91, 3.62, 0.63], [8.64, 8.79, 8.14], [6.88, 5.56, 4.32], [1.0, 6.71, 8.72], [3.85, 5.37, 4.47], [3.6, 4.02, 3.9], [7.4, 6.42, 8.02], [1.24, 3.45, 4.31], [6.68, 8.01, 0.83], [6.96, 5.19, 5.77], [6.57, 0.5, 1.59], [4.29, 0.12, 1.81], [5.23, 2.65, 1.39], [7.13, 3.27, 3.05], [7.2, 7.64, 3.21], [7.09, 5.6, 1.53], [2.86, 4.02, 2.52], [7.99, 2.67, 1.8], [3.76, 6.37, 2.14], [2.33, 1.11, 3.14], [1.08, 8.01, 7.87], [8.37, 4.95, 0.97], [4.54, 1.36, 4.06], [5.3, 1.06, 1.1], [0.99, 0.17, 2.95], [2.82, 4.96, 0.28], [6.31, 3.32, 0.32], [3.02, 0.98, 1.81], [8.8, 0.72, 0.57], [8.74, 5.67, 8.42], [0.97, 6.79, 3.78], [2.7, 3.05, 4.76], [6.76, 2.05, 8.55], [5.55, 1.2, 8.47], [4.14, 7.49, 1.2], [6.2, 5.82, 0.22], [4.32, 7.78, 4.04], [2.05, 0.51, 0.82], [4.32, 8.14, 5.44], [8.75, 3.24, 8.16], [1.77, 1.97, 6.9], [4.45, 7.05, 6.43]], "Si": [[7.53, 2.41, 4.58], [3.42, 2.74, 1.27], [5.23, 2.93, 3.21], [6.07, 8.73, 7.44], [4.39, 1.68, 7.2]]}}, "density": {"method": "It's an input.", "g_per_cm3": 3.05}, "pressure": {"method": "The static pressure at that density, in r²SCAN+rVV10 by our DFT code.", "known_error": "It was within 1.5 GPa of VASP's in 19 films. It depends on the quench, and isn't a prediction of a deposited film's stress.", "gpa": 8.6}, "thermal_conductivity": {"method": "Calculated by the harmonic theory of Allen and Feldman, in r²SCAN+rVV10 without spin, by our plane-wave PAW DFT code. That relaxed the cell's atoms again at its volume, to 0.003 eV/Å, and found its force constants by perturbation theory, at 500 eV and the k-point (¼, ¼, ¼). They were interpolated to 4×4×4 wavevectors. The long-ranged forces of the Born charges are left out in this cell, where the filled and empty levels at that k-point, which may be a defect's, lie within 0.5 eV, and the levels there are smeared by 0.05 eV. A mode's diffusivity sums its couplings to the others by the heat flux, and we gave that sum's delta function a Gaussian's standard deviation of 2.8 meV, which is four spacings of the lower half of the modes. The modes have Bose–Einstein statistics, and the structure is frozen at every temperature. Anharmonicity, the long free paths of sound waves, any electrons' heat and a film's interfaces are left out.", "known_error": "It failed its check, and can read far too low. For 17 films of silicon nitride, silicon and carbon at room temperature, it gave a median 0.7 of the measured value, and 0.4 to 1.0 for eight in ten. It told them apart no better than one constant does. Hydrogenated silicon came out at a third of the measured value, and a bulk diamond-like carbon at under a tenth. Three carbon films read 0.8 to 1.5 at room temperature, and 0.4 to 0.9 at 100 K.", "cautions": ["Some of these results are doubtful; see the notes after them."], "at_300_k_w_per_m_k": 2.07, "along_x_y_and_z_at_300_k_w_per_m_k": [1.28, 2.38, 2.56], "by_temperature_w_per_m_k": {"100 K": 0.471, "150 K": 0.9, "200 K": 1.34, "250 K": 1.73, "300 K": 2.07, "400 K": 2.57, "500 K": 2.89, "600 K": 3.11}, "notes_on_the_results": {"cautions": ["In this cell, halving or doubling the Gaussian changes the value at 300 K by 14%.", "In this cell, halving or doubling the Gaussian changes the value at 100 K by 42%."]}}, "run_times": ["r²SCAN+rVV10 relaxation, perturbation theory and Allen–Feldman sums in our DFT code (100 atoms): 262 s on 16 vCPUs (AMD EPYC)."]}